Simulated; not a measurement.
{"formula": "LiI·H2O", "space_group": "Pmma", "property": "electric field gradients and quadrupole couplings", "method": {"name": "r²SCAN+rVV10", "program": "dft", "known_error": "In our tests on 74 crystals, 83 quadrupole couplings of various elements lay typically 10% from the measured ones, and within 25% four times in five, though small ones can be far off."}, "notes": ["The gradients are for atoms at rest. Vzz is the tensor's principal value of largest size. A coupling is the size of eQVzz/h, for the isotope's tabulated quadrupole moment Q (Stone, IAEA, INDC(NDS)-0833, 2021).", "Spin–orbit coupling is left out, which can move the gradients at and beside I. In our tests it moved some heavy elements' by next to nothing, and Bi's in Bi₂Se₃ by over half.", "Our tests had no ²H. Where water or a CH₃, NH₃ or NH₄ group turns, a measured coupling is an average, and can be far smaller.", "The remaining notes are on the crystal's structure and ground state.", "The gap in r²SCAN+rVV10 is typically 20 to 30% too narrow, by our tests.", "With spin–orbit coupling a gap in r²SCAN+rVV10 is usually too narrow, so it needn't be nearer the real one than the gap without."], "values": {"sites": {"Li": {"Vzz_1e21_V_per_m2": -0.22, "asymmetry": 0.02, "isotope": "7Li", "quadrupole_coupling_size_MHz": 0.216, "highest_NQR_line_MHz": 0.108}, "O": {"Vzz_1e21_V_per_m2": -14.0, "asymmetry": 0.76, "isotope": "17O", "quadrupole_coupling_size_MHz": 8.69, "highest_NQR_line_MHz": 2.39}, "H": {"Vzz_1e21_V_per_m2": 3.74, "asymmetry": 0.12, "isotope": "2H", "quadrupole_coupling_size_MHz": 0.259, "highest_NQR_line_MHz": 0.202}, "I": {"Vzz_1e21_V_per_m2": -7.06, "asymmetry": 0.17, "Vzz_axis": "along a", "isotope": "127I", "quadrupole_coupling_size_MHz": 118, "highest_NQR_line_MHz": 35.1}}}, "structure": {"cell": {"a": 6.273, "b": 4.313, "c": 5.595}, "sites": [["Li", "2a", 0, 0, 0], ["O", "2e", 0.25, 0, 0.234], ["H", "4k", 0.25, 0.1771, 0.343], ["I", "2f", 0.25, 0.5, 0.7431]], "relaxed_in": "r²SCAN+rVV10", "starting_structure": "a calculated one from the Materials Project"}, "ground_state": {"method": "r²SCAN+rVV10", "program": "dft", "energy_above_hull_meV_per_atom": 0, "magnetic_order": "none"}, "notes_on_the_results": {"notes": ["By Löwdin's projections, I's p orbital along the axis of Vzz holds 1.92 electrons, and the two across it 1.87 each on average. These counts move charge from anions to cations, so they compare only between sites with like neighbours, and to about 0.03 electron. In our tests an imbalance of under 0.2 electron followed the gradient poorly."]}, "run_times": {"this_property": ["r²SCAN+rVV10 single point with electric field gradients (10 atoms, 240 k-points): 8 s on 4 vCPUs (AMD EPYC).", "r²SCAN+rVV10 single point (10 atoms, 240 k-points): 10 s on 4 vCPUs (AMD EPYC).", "Together these used 72 vCPU-seconds."]}}